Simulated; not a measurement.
{"formula": "C4H6MnO6", "space_group": "P2_12_12_1", "property": "magnetic ground state among collinear orders", "method": {"name": "r²SCAN+U+rVV10 (U = 1.7 eV on Mn)", "program": "dft", "known_error": "On oxides and halides with a U in our tests, it told rightly whether a magnet has a net moment or is an antiferromagnet in 158 of 184, missed measured ordered moments by 0.3 μB on average, and gave an order to 10 of 11 that really have none. Its competing phases and elements may have used any of our builds. Put on one zero, their energies agreed within 0.13 meV per atom in nine of ten, but about one magnetic run in fifty ended in another state."}, "notes": ["The moments are spins alone, and a site's is that within a sphere whose radius is about 0.4 of its atom's shortest bond.", "In our tests on oxides of divalent Mn or Ni, the gap in r²SCAN with a U was mostly too narrow, by up to 1.8 eV."], "caution": "Some of these results are doubtful; see the notes after them.", "structure": {"cell": {"a": 7.971, "b": 9.051, "c": 8.785}, "sites": [["Mn", "4a", 0.1054, 0.0696, 0.3877], ["H", "4a", 0.0024, 0.3381, 0.5318], ["H", "4a", 0.0352, 0.3567, 0.3566], ["H", "4a", 0.1039, 0.2144, 0.7698], ["H", "4a", 0.1357, 0.2475, 0.9652], ["H", "4a", 0.1527, 0.4965, 0.7323], ["H", "4a", 0.23, 0.5847, 0.9561], ["C", "4a", 0.0931, 0.4451, 0.8316], ["C", "4a", 0.0944, 0.9406, 0.6998], ["C", "4a", 0.1497, 0.7187, 0.3206], ["C", "4a", 0.1635, 0.2894, 0.851], ["O", "4a", 0.0829, 0.3135, 0.4498], ["O", "4a", 0.0776, 0.8427, 0.3258], ["O", "4a", 0.075, 0.6013, 0.2853], ["O", "4a", 0.1214, 0.5333, 0.9625], ["O", "4a", 0.1393, 0.8811, 0.8244], ["O", "4a", 0.1951, 0.9963, 0.6071]], "relaxed_in": "r²SCAN+U+rVV10 (U = 1.7 eV on Mn)", "starting_structure": "a measured one from the Crystallography Open Database"}, "values": {"magnetic_order": "antiferromagnetic", "kind_of_order_is_decided_in_this_method": true, "net_moment_μB_per_formula_unit": 0.0, "site_moments_μB": {"Mn": [4.23, -4.23]}, "list_of_orders": [{"order": "the ground state's order (spins opposed in all of the Mn–Mn pairs at 5.12 Å, all at 5.40 Å and none at 5.52 Å)", "energy_meV_per_magnetic_atom": -1.7}, {"order": "spins opposed in all of the Mn–Mn pairs at 5.12 Å, half at 5.40 Å and half at 5.52 Å", "energy_meV_per_magnetic_atom": -1.3}, {"order": "spins opposed in half of the Mn–Mn pairs at 5.12 Å, all at 5.40 Å and half at 5.52 Å", "energy_meV_per_magnetic_atom": -1.3}, {"order": "spins opposed in all of the Mn–Mn pairs at 5.12 Å, none at 5.40 Å and all at 5.52 Å", "energy_meV_per_magnetic_atom": -1.0}, {"order": "parallel spins", "energy_meV_per_magnetic_atom": 0}]}, "ground_state": {"method": "r²SCAN+U+rVV10", "program": "dft", "energy_above_hull_meV_per_atom": 117}, "notes_on_the_results": {"notes": ["By their coarse meshes of k-points, the list's energies can be several meV off.", "Spins are opposed in all of the Mn–Mn pairs at 5.12 Å and in all at 5.40 Å. The spins form alternating (100) layers, 1.7 to 2.3 Å apart.", "This is the lowest state found from 11 collinear starts. The list's distances and energies, per Mn, are from rougher runs with fewer k-points, on the structure relaxed from parallel spins. With the full k-points, and relaxed only where that promised a gain, this state lies 1.7 meV per Mn below parallel spins. Relaxing this order promised next to no gain, so its structure is the one to which the parallel start relaxed. The list leaves out further states, from −1.0 up."]}}